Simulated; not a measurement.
{"formula": "CuAlTeS", "space_group": "I2_12_12_1", "property": "orbital make-up of the electronic states", "method": {"name": "r²SCAN, with Löwdin's projections of the states", "program": "our DFT code", "known_error": "In our tests on 61 crystals, our DFT code and VASP agreed within 0.05 eV on a centre and 1 point on a share nine times in ten, but another choice of orbitals often changes a share by 10 to 60% of itself, and typically moves a centre by 0.1 eV, or by 0.3 for an early metal's d and 0.7 for a metal's p."}, "notes": ["Our DFT code projects the states on free atoms' orbitals, made orthogonal by Löwdin's method, and our own script averages over energy, so counts and shares are approximate.", "A shell's centre is the mean energy of the middle 80% of its filled states, over all its element's atoms, and its marks are the means around their 10% and 90% points. Its count includes its share of the bonds, so a formally empty shell has one too.", "Energies are from the valence-band top, and states are counted down to −12 eV, or −17 for Al 3p, Te 5s, Te 5p and S 3p. A shell may have gaps between its marks, so its centre is a mean and needn't be a level. Weight in a distant band can pull a mark far out, and the centre too.", "The shares of the highest filled and the lowest empty state are means over any states that are degenerate with them. Those within 0.3 eV can differ, since a flatter band nearby can outweigh that state.", "These states are calculated without spin–orbit coupling, which would split Te 5p.", "The remaining notes are on the crystal's structure and ground state.", "r²SCAN puts Cu's and Ag's filled d levels too high, so such a compound's gap is typically 0.6 to 1.1 eV too narrow, and can close."], "caution": "Some of these results are doubtful; see the notes after them.", "values": {"filled_shells": {"Cu 3d": {"electrons_per_atom": 9.8, "centre_eV": -1.81, "lower_mark_eV": -3.4, "upper_mark_eV": -0.8}, "Al 3p": {"electrons_per_atom": 1.7, "centre_eV": null, "lower_mark_eV": null, "upper_mark_eV": -1.8}, "Te 5s": {"electrons_per_atom": 1.7, "centre_eV": -11.61, "lower_mark_eV": -12.0, "upper_mark_eV": -7.4}, "Te 5p": {"electrons_per_atom": 4.6, "centre_eV": -3.06, "lower_mark_eV": -5.5, "upper_mark_eV": -0.5}, "S 3p": {"electrons_per_atom": 4.8, "centre_eV": -4.41, "lower_mark_eV": -6.4, "upper_mark_eV": -1.7}}, "shares_within_0.3_eV_of_the_valence_band_top_percent": {"Te 5p": 43, "Cu 3d": 39, "S 3p": 10, "Al 3p": 2, "Te 5s": 1, "the rest": 4}, "shares_within_0.3_eV_of_the_conduction_band_bottom_percent": {"Al 3p": 29, "S 3p": 6, "Cu 3d": 5, "Te 5s": 1, "Te 5p": 1, "the rest": 58}, "shares_of_the_highest_filled_state_percent": {"Te 5p": 42, "Cu 3d": 36, "S 3p": 14, "Al 3p": 2, "Te 5s": 2, "the rest": 3}, "shares_of_the_lowest_empty_state_percent": {"Al 3p": 27, "Cu 3d": 5, "S 3p": 2, "Te 5s": 2, "the rest": 64}}, "structure": {"cell": {"a": 5.676, "b": 5.689, "c": 11.198}, "sites": [["Cu", "4c", 0, 0.25, 0.1009], ["Al", "4c", 0, 0.25, 0.6105], ["Te", "4a", 0.2376, 0, 0.25], ["S", "4b", 0.25, 0.5139, 0]], "relaxed_in": "r²SCAN", "starting_structure": "a calculated one from the Open Quantum Materials Database"}, "ground_state": {"method": "r²SCAN", "program": "our DFT code", "energy_above_hull_meV_per_atom": 71, "magnetic_order": "none"}, "notes_on_the_results": {"notes": ["Part of Al 3p lies far down, among the s bands, which pull its lower mark down to −13.7 eV, and can pull its centre too, which comes out at −6.27 eV, so neither is given as a value.", "The rest of the states lies in shells that aren't named, such as most elements' outer s, or in no orbital, as between the atoms. At the conduction-band bottom it is so large that the named shells are a poor description. Most metals' empty p shells aren't projected on, so their neighbours' counts and shares take in part of that weight."]}, "run_times": {"this_property": ["Our DFT code, r²SCAN single point with density of states (8 atoms, 5×5×5 k-mesh, 11×11×11 k-mesh for the density of states): 24 s on 16 vCPUs (AMD EPYC)."]}}